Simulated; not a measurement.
{"layers_of": "I", "formula": "I", "series": "Only the coverage changes.", "face": "RuAl(110)", "about": "Part of a network of reactions for the thermal atomic layer deposition of RuAl on itself. The slab was cut from the crystal at rev-vdW-DF2's lattice (a = 2.993 Å), and is 6.3 Å thick, with its lowest 50% of atoms held and Al and Ru outermost. In rev-vdW-DF2 its surface energy is 42% above that of the lowest face that was tried, (100), at chemical potentials midway between those of the film's equilibria with its two neighbouring solids. In rev-vdW-DF2's tests of this slab with Cl, CO and an adatom, a finer k-mesh than the energies' moved an energy of adsorption by up to 0.007 eV (0.4%), a wider cell (where the site was the same) by 0.01 eV (0.6%), and more held layers by 0.05 eV (2.7%), where the percentages are of those energies' mean size. The clean slab has no moment in rev-vdW-DF2, but r²SCAN+rVV10 has a magnetic state that is 1 meV an atom lower, which isn't used.", "method": "Plane-wave PAW DFT in our DFT code. rev-vdW-DF2 made the structures and vibrations, from starts that learned potentials proposed, and r²SCAN+rVV10, optB88-vdW and RPBE are single points on those structures. optB88-vdW is close kin to rev-vdW-DF2, so their agreement shows little. RPBE has no dispersion, so it binds large fragments too weakly, to the slab and to each other. A star marks what is adsorbed. Energies are electronic, with no zero-point energy unless they say so. PET-MAD ran with D3 dispersion. The slab is Al32Ru32, with its lowest 32 atoms held, in a cell of 1.01 nm² by 22.5 Å, with a dipole correction. Its k-mesh is 2×2 shifted for structures and 3×3 for energies, which are extrapolated from a Gaussian smearing of 0.2 eV. Each energy had a search for lower electronic states. rev-vdW-DF2's also tested for a magnet, and the other methods have spin only where it found one. Each layer is the lowest that was found with every copy whole and touching the slab, and with no atom of the slab over about 1.8 Å from its site. It has to repeat with the cell, so an order that doesn't fit is missed. Copies may not come within bonding distance, of about 1.25 single bonds, except by metal, Si or B atoms, or as bare P. Nothing here tests a layer against breaking up, or against a compound of the film.", "known_errors": ["Against 9 binding energies of H, O and small molecules on Ru, Rh and Ir, derived from measurements, the mean absolute error was 0.33 eV (29% of the mean size) in rev-vdW-DF2, 0.49 (43%) in r²SCAN+rVV10, 0.33 (29%) in optB88-vdW and 0.29 (25%) in RPBE. In rev-vdW-DF2, all of them were too strong. RPBE's error is mostly that of NH₃ and two alkanes, which it binds too weakly or not at all. In rev-vdW-DF2, 7 differences between them of over 0.2 eV (0.61 on average) were 25% off, and 100% had the right sign. So rev-vdW-DF2 missed our pass mark (0.2 eV and 25%, with differences under 50% off and 85% right in sign). Trends between faces are barely tested. No measured case had a halogen, a precursor or a large ligand, or was on Mo or a compound.", "Against the 7 densest layers seen in vacuum on Ru and Rh, the mean absolute error was 0.10 of a layer (17% of the mean size) in rev-vdW-DF2, 0.14 (23%) in r²SCAN+rVV10, 0.10 (17%) in optB88-vdW and 0.08 (14%) in RPBE. Ours end where one more molecule binds by under 30 kT, partly at assumed temperatures, and Cl's and Br's were 56% and 31% too dense in rev-vdW-DF2, though slow sticking may limit the measured ones. Against 2 measured falls of binding with coverage on Ru, the mean absolute error was 0.18 eV (41% of the mean size) in rev-vdW-DF2, 0.15 (34%) in r²SCAN+rVV10, 0.18 (40%) in optB88-vdW and 0.07 (16%) in RPBE. So rev-vdW-DF2 met our pass mark (20% in the layers, and 0.2 eV and 50% in the falls). No measured case was of a large ligand, or on Mo or a compound.", "For 42 random fragments and faces, a search twice as long from another seed differed by 0.010 eV a copy on average over 216 counts (4% of their mean change with coverage), and 0.24 at worst, where no atom of the slab had moved by over 0.8 Å. Where one had, it was 0.037 eV a copy on average over 69 counts (11% of their mean change with coverage), and 0.23 at worst.", "In 54 random cases with no spin in the narrower cells, VASP's r²SCAN+rVV10 gave the changes in a copy's mean energy with coverage within 0.011 eV of this program's on average (2.4% of their mean size), and 0.05 eV at worst."], "search": "At each count the learned potential PET-MAD began 64 to 80 relaxations, of ordered and random arrangements and of changes to the lowest. Another learned potential also ranked the lowest, with short anneals. DFT relaxed up to 4 of each count, and a lower one may exist.", "reaction": "½ I2(g) → I*", "how_to_read": "A further copy's energy is the mean for those added since the row before. Structures have z from the clean slab's highest atom. Only the last listed copy vibrates, with everything else still, and it needn't be a typical one.", "clean_face_in_rev-vdW-DF2": {"sides_Å": [[10.37, 0.0], [-3.46, 9.77]], "repeats_of_its_smallest_cell": 8, "work_function_eV": 4.91, "highest_atoms_Å": "Al 6.91 6.11 -2.12; Al 1.73 6.11 -2.12; Al 5.18 3.67 -2.12; Al 8.64 1.22 -2.12; Al 0.00 3.67 -2.12; Al 3.46 1.22 -2.12; Al 3.46 8.55 -2.12; Al -1.73 8.55 -2.12; Ru 4.32 6.11 -2.13; Ru -0.86 6.11 -2.13; Ru 2.59 3.67 -2.13; Ru 6.05 1.22 -2.13; Ru 7.78 3.67 -2.13; Ru 0.86 1.22 -2.13; Ru 0.86 8.55 -2.13; Ru 6.05 8.55 -2.13; Al 5.18 7.33 0.00; Al 0.00 7.33 0.00; Al 3.46 4.89 0.00; Al 6.91 2.44 0.00; Al -1.72 4.88 0.00; Al 1.73 2.44 0.00; Al 5.18 0.00 0.00; Al 0.00 0.00 0.00; Ru 6.05 4.89 -0.03; Ru 0.87 4.89 -0.03; Ru 4.32 2.44 -0.03; Ru 7.78 0.00 -0.03; Ru -0.86 2.44 -0.03; Ru 2.59 0.00 -0.03; Ru 2.59 7.33 -0.03; Ru -2.59 7.33 -0.03"}, "layers": [{"copies": 1, "per_nm²": 1.0, "each_further_copy_eV": {"rev-vdW-DF2": -2.14, "r²SCAN+rVV10": -2.34, "optB88-vdW": -2.1, "RPBE": -1.67, "range": "0.67 eV, 32% of their mean size (0.24 eV without RPBE)", "signs": "agree"}, "in_rev-vdW-DF2": {"copies_by_their_bonds": {"I to 2 Al and 2 Ru": 1}, "bonds_to_the_slab_Å": {"I–Al": "3.20", "I–Ru": "2.71"}, "mean_bader_charge_e": -0.26, "work_function_eV": 4.86, "largest_move_of_a_slab_atom_Å": 0.11, "the_last_copy's_wavenumbers_cm-1": "24 78 120", "structure_Å": "I 3.46 1.22 2.33"}}, {"copies": 2, "per_nm²": 2.0, "each_further_copy_eV": {"rev-vdW-DF2": -2.31, "r²SCAN+rVV10": -2.54, "optB88-vdW": -2.26, "RPBE": -1.78, "range": "0.76 eV, 34% of their mean size (0.28 eV without RPBE)", "signs": "agree"}, "mean_of_all_copies_eV": {"rev-vdW-DF2": -2.22, "r²SCAN+rVV10": -2.44, "optB88-vdW": -2.18, "RPBE": -1.72}, "in_rev-vdW-DF2": {"copies_by_their_bonds": {"I to 1 Al and 2 Ru": 2}, "bonds_to_the_slab_Å": {"I–Al": "3.14", "I–Ru": "2.70"}, "to_the_nearest_other_copy_Å": "3.99", "mean_bader_charge_e": -0.24, "work_function_eV": 4.77, "largest_move_of_a_slab_atom_Å": 0.12, "the_last_copy's_wavenumbers_cm-1": "45 81 125", "structure_Å": "I 1.83 6.04 2.31; I 5.09 3.73 2.31"}}, {"copies": 3, "per_nm²": 3.0, "each_further_copy_eV": {"rev-vdW-DF2": -2.13, "r²SCAN+rVV10": -2.36, "optB88-vdW": -2.09, "RPBE": -1.58, "range": "0.78 eV, 38% of their mean size (0.27 eV without RPBE)", "signs": "agree"}, "mean_of_all_copies_eV": {"rev-vdW-DF2": -2.19, "r²SCAN+rVV10": -2.41, "optB88-vdW": -2.15, "RPBE": -1.68}, "in_rev-vdW-DF2": {"copies_by_their_bonds": {"I to 1 Al and 2 Ru": 2, "I to 2 Al and 2 Ru": 1}, "bonds_to_the_slab_Å": {"I–Al": "3.11 to 3.21", "I–Ru": "2.69 to 2.70"}, "to_the_nearest_other_copy_Å": "4.08", "mean_bader_charge_e": -0.24, "work_function_eV": 4.68, "largest_move_of_a_slab_atom_Å": 0.12, "the_last_copy_is_bonded": "I to 1 Al and 2 Ru", "the_last_copy's_wavenumbers_cm-1": "42 81 122", "structure_Å": "I 1.73 6.11 2.30; I 5.06 3.75 2.29; I -1.61 8.47 2.29"}}, {"copies": 4, "per_nm²": 3.9, "each_further_copy_eV": {"rev-vdW-DF2": -2.19, "r²SCAN+rVV10": -2.4, "optB88-vdW": -2.15, "RPBE": -1.62, "range": "0.78 eV, 37% of their mean size (0.25 eV without RPBE)", "signs": "agree"}, "mean_of_all_copies_eV": {"rev-vdW-DF2": -2.19, "r²SCAN+rVV10": -2.41, "optB88-vdW": -2.15, "RPBE": -1.66}, "in_rev-vdW-DF2": {"copies_by_their_bonds": {"I to 2 Al and 2 Ru": 4}, "bonds_to_the_slab_Å": {"I–Al": "3.21", "I–Ru": "2.70"}, "to_the_nearest_other_copy_Å": "4.23", "mean_bader_charge_e": -0.23, "work_function_eV": 4.64, "largest_move_of_a_slab_atom_Å": 0.12, "the_last_copy's_wavenumbers_cm-1": "40 80 122", "structure_Å": "I 1.73 6.11 2.30; I 5.18 3.67 2.30; I -1.73 8.55 2.30; I 8.64 1.22 2.30"}}, {"copies": 5, "per_nm²": 4.9, "each_further_copy_eV": {"rev-vdW-DF2": -1.56, "r²SCAN+rVV10": -1.74, "optB88-vdW": -1.58, "RPBE": -1.01, "range": "0.73 eV, 50% of their mean size (0.18 eV without RPBE)", "signs": "agree"}, "mean_of_all_copies_eV": {"rev-vdW-DF2": -2.07, "r²SCAN+rVV10": -2.28, "optB88-vdW": -2.03, "RPBE": -1.53}, "in_rev-vdW-DF2": {"copies_by_their_bonds": {"I to 1 Al and 2 Ru": 4, "I to 2 Al and 2 Ru": 1}, "bonds_to_the_slab_Å": {"I–Al": "2.83 to 3.25", "I–Ru": "2.64 to 3.02"}, "to_the_nearest_other_copy_Å": "3.75 to 4.60", "mean_bader_charge_e": -0.27, "work_function_eV": 4.63, "largest_move_of_a_slab_atom_Å": 0.41, "the_last_copy_is_bonded": "I to 1 Al and 2 Ru", "the_last_copy's_wavenumbers_cm-1": "40 89 130", "structure_Å": "I 8.46 0.88 2.40; I -1.99 8.28 2.40; I 0.27 3.94 2.40; I 4.32 6.11 2.23; I 3.64 1.56 2.40"}}, {"copies": 6, "per_nm²": 5.9, "each_further_copy_eV": {"rev-vdW-DF2": -1.51, "r²SCAN+rVV10": -1.61, "optB88-vdW": -1.5, "RPBE": -0.85, "range": "0.76 eV, 56% of their mean size (0.11 eV without RPBE)", "signs": "agree"}, "mean_of_all_copies_eV": {"rev-vdW-DF2": -1.97, "r²SCAN+rVV10": -2.17, "optB88-vdW": -1.94, "RPBE": -1.42}, "in_rev-vdW-DF2": {"copies_by_their_bonds": {"I to 1 Al and 2 Ru": 5, "I to 1 Ru": 1}, "bonds_to_the_slab_Å": {"I–Al": "3.06 to 3.22", "I–Ru": "2.62 to 2.81"}, "to_the_nearest_other_copy_Å": "3.51 to 4.12", "mean_bader_charge_e": -0.21, "work_function_eV": 4.73, "largest_move_of_a_slab_atom_Å": 0.4, "the_last_copy_is_bonded": "I to 1 Ru", "the_last_copy's_wavenumbers_cm-1": "25 44 124", "structure_Å": "I 3.48 0.66 2.33; I 4.84 3.89 2.48; I 7.34 6.36 2.35; I -0.12 3.32 2.38; I 1.78 6.52 2.37; I 7.85 -0.09 2.76"}}, {"copies": 7, "per_nm²": 6.9, "each_further_copy_eV": {"rev-vdW-DF2": -0.9, "r²SCAN+rVV10": -1.21, "optB88-vdW": -0.84, "RPBE": -0.03, "range": "1.18 eV, 158% of their mean size (0.37 eV without RPBE)", "signs": "too near zero to tell"}, "mean_of_all_copies_eV": {"rev-vdW-DF2": -1.82, "r²SCAN+rVV10": -2.03, "optB88-vdW": -1.79, "RPBE": -1.22}, "in_rev-vdW-DF2": {"copies_by_their_bonds": {"I to 1 Al and 2 Ru": 4, "I to 2 Al and 2 Ru": 2, "I to 1 Ru": 1}, "bonds_to_the_slab_Å": {"I–Al": "2.74 to 3.03", "I–Ru": "2.64 to 3.18"}, "to_the_nearest_other_copy_Å": "3.58 to 3.83", "mean_bader_charge_e": -0.32, "work_function_eV": 4.65, "largest_move_of_a_slab_atom_Å": 0.37, "the_last_copy_is_bonded": "I to 1 Al and 2 Ru", "the_last_copy's_wavenumbers_cm-1": "62 88 127", "structure_Å": "I 0.87 4.89 2.68; I 9.46 0.81 2.31; I 2.64 8.96 2.31; I 7.57 3.85 2.22; I 4.53 5.92 2.22; I 3.32 1.74 2.34; I -1.59 8.03 2.34"}}, {"copies": 8, "per_nm²": 7.9, "each_further_copy_eV": {"rev-vdW-DF2": -0.81, "r²SCAN+rVV10": -1.11, "optB88-vdW": -0.63, "RPBE": 0.15, "range": "1.26 eV, 187% of their mean size (0.48 eV without RPBE)", "signs": "differ, but only by RPBE's"}, "mean_of_all_copies_eV": {"rev-vdW-DF2": -1.69, "r²SCAN+rVV10": -1.91, "optB88-vdW": -1.64, "RPBE": -1.05}, "in_rev-vdW-DF2": {"copies_by_their_bonds": {"I to 1 Al and 2 Ru": 8}, "bonds_to_the_slab_Å": {"I–Al": "2.71", "I–Ru": "2.76"}, "to_the_nearest_other_copy_Å": "3.52", "mean_bader_charge_e": -0.33, "work_function_eV": 4.27, "largest_move_of_a_slab_atom_Å": 0.17, "the_last_copy's_wavenumbers_cm-1": "81 102 113", "structure_Å": "I 7.67 5.57 2.27; I 4.21 0.69 2.27; I -2.48 9.09 2.27; I 0.97 6.64 2.27; I 4.21 8.02 2.27; I 4.43 4.20 2.27; I 0.75 3.13 2.27; I 7.88 1.75 2.27"}}, {"copies": 9, "per_nm²": 8.9, "each_further_copy_eV": {"rev-vdW-DF2": 1.13, "r²SCAN+rVV10": 1.24, "optB88-vdW": 1.18, "RPBE": 1.94, "range": "0.81 eV, 59% of their mean size (0.11 eV without RPBE)", "signs": "agree"}, "mean_of_all_copies_eV": {"rev-vdW-DF2": -1.38, "r²SCAN+rVV10": -1.56, "optB88-vdW": -1.33, "RPBE": -0.72}, "in_rev-vdW-DF2": {"copies_by_their_bonds": {"I to 1 Al and 2 Ru": 4, "I to 2 Al and 2 Ru": 3, "I to 1 Ru": 2}, "bonds_to_the_slab_Å": {"I–Al": "2.57 to 2.95", "I–Ru": "2.71 to 2.85"}, "to_the_nearest_other_copy_Å": "3.39 to 3.48", "mean_bader_charge_e": -0.32, "work_function_eV": 4.58, "largest_move_of_a_slab_atom_Å": 0.44, "the_last_copy_is_bonded": "I to 1 Al and 2 Ru", "the_last_copy's_wavenumbers_cm-1": "103 108 123", "structure_Å": "I 8.04 1.99 2.30; I 4.06 5.75 2.05; I 6.05 8.55 2.34; I -0.80 8.25 2.30; I 0.74 4.97 2.73; I 4.44 2.36 2.73; I 1.12 1.58 2.05; I 2.53 8.86 2.30; I 7.51 5.34 2.30"}}], "denser_layers": "The search stopped once further copies bound over 3.5 eV more weakly than a lone one on PET-MAD. The last rows may lie past any real saturation.", "whether_the_methods_agree_on_further_copies": {"margin_eV": 0.05, "on_each_member's_sign": {"agree": 7, "disagree": 1, "too_close_to_tell": 1}, "on_each_pair's_order": {"agree": 33, "disagree": 1, "too_close_to_tell": 2}}, "run_times": ["a search for a fragment's layers with the learned potential PET-MAD (74 atoms): 1,207 s on 16 vCPUs (AMD EPYC).", "anneals by molecular dynamics, and relaxations with a learned potential, and not DFT, 9 runs (65 to 73 atoms): 78 to 110 s each on one shared H100.", "relaxations with a learned potential, and not DFT, 9 runs (65 to 73 atoms): 1 s each on one shared H100.", "rev-vdW-DF2 relaxation of a slab in our DFT code, 30 runs (64 to 73 atoms): 22 to 159 s each on 16 vCPUs (AMD EPYC, Intel Xeon).", "rev-vdW-DF2 single point on a slab in our DFT code, with a search for lower electronic states, 11 runs (64 to 73 atoms): 40 to 624 s each on 16 vCPUs (AMD EPYC, Intel Xeon).", "r²SCAN+rVV10 single point on a slab in our DFT code, with a search for lower electronic states, 10 runs (64 to 73 atoms): 60 to 272 s each on 16 vCPUs (AMD EPYC, Intel Xeon).", "optB88-vdW single point on a slab in our DFT code, with a search for lower electronic states, 10 runs (64 to 73 atoms): 31 to 207 s each on 16 vCPUs (AMD EPYC, Intel Xeon).", "RPBE single point on a slab in our DFT code, with a search for lower electronic states, 10 runs (64 to 73 atoms): 22 to 77 s each on 16 vCPUs (AMD EPYC, Intel Xeon).", "rev-vdW-DF2 force constants of an adsorbate by finite differences in our DFT code, 9 runs (65 to 73 atoms): 60 to 215 s each on 16 vCPUs (AMD EPYC, Intel Xeon)."]}